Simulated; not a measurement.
{"formula": "Nb5Pd4Si4", "space_group": "I4/m", "property": "relaxed structure and formation energy", "method": {"name": "r²SCAN", "program": "dft", "known_error": "On alloys and other crystals with few anions or none in our tests, it missed measured formation enthalpies by 0.05 eV per atom and volumes by 1.5% on average. Its competing phases and elements may have used any of our builds. Put on one zero, their energies agreed within 0.13 meV per atom in nine of ten, but about one magnetic run in fifty ended in another state."}, "notes": ["A learned potential took the relaxation's first steps, and DFT finished it. No distortion of lower symmetry was looked for, except any that an order of spins or orbitals brings, so the crystal may be unstable against one.", "The hull is built from a list of measured and predicted phases of these elements, in the same method. Most of those were relaxed by a learned potential and then loosely by DFT, which in a few left the potential's cell as it was.", "In our tests the cohesive energies of 22 transition metals missed by 0.4 eV per atom on average, and a compound carries its elements' errors in proportion.", "The states at the Fermi level are averaged over about 0.1 eV.", "A label such as Nb1 counts that element's sites, in the structure's order.", "The formation energy is relative to bcc Nb, fcc Pd (ferromagnetic in r²SCAN, unlike the real metal; the moments lower that metal by about 10 meV per Pd atom) and diamond Si.", "Our list of phases has no other structure of this formula, so none was compared."], "structure": {"cell": {"a": 10.492, "c": 3.647}, "sites": [["Nb", "2a", 0, 0, 0], ["Nb", "8h", 0.3075, 0.3753, 0], ["Pd", "8h", 0.1137, 0.5895, 0], ["Si", "8h", 0.0598, 0.2463, 0]], "relaxed_in": "r²SCAN", "before_relaxation": {"source": "a guess, made by putting other elements into another crystal's structure, and relaxing or resizing it with learned potentials", "space_group": "I4/m", "cell": {"a": 10.481, "c": 3.661}, "sites": [["Nb", "2a", 0, 0, 0], ["Nb", "8h", 0.306, 0.3773, 0], ["Pd", "8h", 0.1124, 0.5921, 0], ["Si", "8h", 0.062, 0.2466, 0]]}}, "values": {"formation_energy_eV_per_atom": -0.671, "energy_above_hull_meV_per_atom": 20, "cohesive_energy_eV_per_atom": 5.84, "band_gap_eV": 0.0, "states_at_fermi_level_per_eV_per_atom": 0.68, "unenhanced_sommerfeld_coefficient_mJ_per_K2_per_mol_of_atoms": 1.6, "density_g_per_cm3": 8.29, "volume_Å3_per_atom": 15.44, "magnetic_order": "none", "dimensions_of_bonding": 3, "is_polar": false, "nearest_neighbours_Å": {"Pd–Si": 2.36, "Nb–Si": 2.63}, "neighbours": {"Nb1": "4 Si at 2.66 Å and 8 Nb at 3.02 Å [distorted cuboctahedron]", "Nb2": "5 Si (2 at 2.63, 2 at 2.72 and 1 at 2.93 Å), 4 Pd (2 at 2.93, 1 at 2.95 and 1 at 3.03 Å) and 6 Nb (2 at 3.02, 2 at 3.40 and 2 at 3.42 Å)", "Pd": "3 Si (2 at 2.36 and 1 at 2.51 Å), 5 Pd (4 at 2.82 and 1 at 3.04 Å) and 4 Nb (2 at 2.93, 1 at 2.95 and 1 at 3.03 Å)", "Si": "3 Pd (2 at 2.36 and 1 at 2.51 Å) and 6 Nb at 2.63 to 2.93 Å"}, "shortest_distances_of_other_pairs_Å": {"Si–Si": 3.65}, "lowest_mixture_of_other_formulas": [{"formula": "NbPdSi", "space_group": "Pnma", "share_of_atoms": 0.725, "formation_energy_eV_per_atom": -0.715, "structure_is_from": "the Materials Project"}, {"formula": "Nb5Si3", "space_group": "I4/mcm", "share_of_atoms": 0.176, "formation_energy_eV_per_atom": -0.738, "structure_is_from": "the Materials Project"}, {"formula": "NbPd2", "space_group": "Immm", "share_of_atoms": 0.099, "formation_energy_eV_per_atom": -0.436, "structure_is_from": "the Materials Project"}], "energy_above_that_mixture_meV_per_atom": 20}, "notes_on_the_results": {"notes": ["The relaxed crystal is itself among the listed phases, one built by analogy with a form of Nb₅Cu₄Si₄.", "No lower state came from starting with parallel or opposed spins."]}, "run_times": {"relaxation_and_ground_state": ["The learned potential PET-MAD, first guess at the structure, which DFT may not use (13 atoms): 21 s on 4 vCPUs (AMD EPYC).", "r²SCAN single point, 6 runs (13 atoms): from 10 s (160 k-points, light settings) to 19 s (160 k-points, spin-polarised, light settings) on 4 vCPUs (AMD EPYC), summing to 93 s.", "r²SCAN single point, 6 runs: from 10 s (13 atoms, 160 k-points, spin-polarised, light settings) to 36 s (26 atoms, 96 k-points, spin-polarised, light settings) on 16 vCPUs (AMD EPYC), summing to 1.9 min.", "r²SCAN relaxation, 2 runs (13 atoms): 9 s (180 k-points, 5 steps) and 17 s (648 k-points, 4 steps) on 16 vCPUs (AMD EPYC).", "r²SCAN single point with band energies (13 atoms, 324 k-points, bands at 166 k-points): 15 s on 16 vCPUs (AMD EPYC).", "Together these used 49 vCPU-minutes."]}}